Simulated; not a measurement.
{"title": "Next cycle's ligand exchange, on α-cristobalite SiO₂(101) with 4.9 single silanols per nm²: first LaCp₃ binds at O–H and loses Cp as CpH; then H₂O replaces the grafted group's Cp with OH, releasing CpH (twice); and in this step SiMe₃(NMe₂) binds at the grafted group's O–H and loses NMe₂ as HNMe₂", "sort": "next cycle's ligand exchange", "process": "Steps of this sort occur in an inhibitor's adsorption for area-selective deposition. These molecules and this surface are one of many combinations that were calculated for comparison, and need not be a working process.", "equation": "La–O–H* + SiMe₃(NMe₂) → La–O–SiMe₃* + HNMe₂", "notation": "A star marks what is bound to the surface. The atoms before a grafted atom count the surface's hydrogens that its ligands have taken, and it may be bonded to more. Cp is cyclopentadienyl, Me is methyl and NMe₂ is dimethylamido.", "surface": "α-cristobalite SiO₂(101) with 4.9 single silanols per nm², carrying the product of O–H* + LaCp₃ → O–La(C₅H₅)₂* + CpH, and then of O–La(C₅H₅)₂* + H₂O → O–La(C₅H₅)(OH)* + CpH, and then of O–La(C₅H₅)(OH)* + H₂O → O–La(OH)₂* + CpH. As first prepared, its La atom was bonded to two O and two OH of the face's own", "molecules": ["LaCp₃, tris(cyclopentadienyl)lanthanum", "H₂O, water", "SiMe₃(NMe₂), (dimethylamino)trimethylsilane (DMATMS)", "HNMe₂, dimethylamine"], "series": [{"series": "on α-cristobalite SiO₂(101) with 4.9 single silanols per nm²: first LaCp₃ binds at O–H and loses Cp as CpH; then H₂O replaces the grafted group's Cp with OH, releasing CpH (twice); and in this step a precursor of Si binds at the grafted group's O–H and loses NMe₂ as HNMe₂", "what_changes": "the rest of the precursor", "here": "SiMe₃(NMe₂)"}, {"series": "on α-cristobalite SiO₂(101) with 4.9 single silanols per nm², at a grafted M–OH: SiMe₃(NMe₂) binds at O–H and loses NMe₂ as HNMe₂", "what_changes": "the hydroxide or amide that is grafted beneath", "here": "La(OH)₂"}], "method": {"slab": "The slab was cut from the bulk crystal, with two sheets of tetrahedra. Its lowest layers are held at the bulk's places, and their cut bonds are capped with H. Its top was annealed with the learned potential PET-MAD-S 1.6, and r²SCAN+rVV10 then chose among several forms. The cell has r²SCAN+rVV10's own lattice constants. For this record DFT relaxed all but the 40 held atoms of the slab's 116 (LaSi₃₂H₁₇O₆₆), in a periodic cell of 12.86 by 12.86 Å at 99° (1.63 nm²) that is 27.5 Å high. Any DFT that went into making the slab beforehand, as for its lattice constants, was done in our DFT code, another plane-wave PAW code.", "dft": "Plane-wave PAW DFT in VASP 6.6.1, with a cutoff of 500 eV, the Γ point alone, Gaussian smearing of 0.01 eV and a dipole correction. Each gas is one molecule in a box, at the same cutoff. The PAW datasets are VASP's C_GW_new, H_GW, La_GW, N_GW_new, O_GW_new and Si, whose projectors are applied in real space on slabs. Structures were converged on r²SCAN+rVV10's own forces, to 0.03 eV/Å unless a doubt says otherwise, by our optimiser, in which a learned potential only chooses the next point, or for some of this step's minima by a preconditioned L-BFGS on DFT's forces alone. Each energy is then a single point from a fresh start, with its total moment held at a whole number. Where a closed shell on a slab had orbitals that polarise easily, or a narrow gap, a start with opposed moments was tried too, and a triplet if that won, if the gap was narrow or, in r²SCAN+rVV10, if one atom had filled and empty levels close together. A molecule with a small gap was tried at other total moments. Other methods began from r²SCAN+rVV10's moments, and on a slab kept an open shell's total. The lowest state is given, and that search can miss a lower one. The values in HSE06-D3(BJ), rev-vdW-DF2 and RPBE are such single points on r²SCAN+rVV10's structures, and not those methods' own minima or saddles. RPBE has no dispersion term, so can put a state that dispersion binds, as it does a large adsorbed molecule, far too high. Short launches in RPBE start each run, seed its spins, and print the charges of r²SCAN+rVV10's orbitals, which they then hold still. Their energies and forces, of which VASP can warn, aren't used.", "search": "Paths were searched with the potential PET-MAD (PET-MAD-S 1.6, learned from r²SCAN without spin), with D3(BJ) added. From 4 choices of reacting atoms it relaxed 415 poses with the bonds half made, tried to climb from 57 of them to saddles, and drove the bonds from 30 other starts, and found 39 paths, repeats included. The choices were of these sorts: at an OH bonded to one La, with that group's own hydrogen; at an OH bonded to one La, whose proton is passed on by an OH bonded to one La and one Si. A second learned potential made 163 further searches for saddles and relaxed 200 poses of the adsorbed gas. 7 of the lowest paths were then tried in DFT. The record gives one that runs downhill from the gas if there is one, and otherwise the lowest, preferring those without side reactions. Each saddle has a negative curvature in DFT, and was followed down on both sides. A lower path, or another reaction altogether, may exist. Any barrier between the gas and the path's start wasn't searched for in DFT.", "zero_point_terms": "They are harmonic, from the vibrations of 10 atoms at and around the reacting bonds, with all the others held. Each is for r²SCAN+rVV10's own states, and needn't suit a method whose value is between others. None is given for a value whose free molecule isn't wholly among those atoms. DFT's are from central differences of 0.03 Å, which soften the turning of an X–H, so that a free H₂'s or HF's reads up to about 200i cm⁻¹. "}, "known_errors": ["This sort of step missed our check against measurements. Against 4 measured apparent activation energies, of silanes with silica's OH and of water with Al–CH₃, with zero-point terms added, r²SCAN+rVV10 was off by 0.27 eV on average (31% of their mean size), and too low in 2. On the same structures the error was 0.26 eV (30%) in HSE06-D3(BJ), 0.28 eV (33%) in rev-vdW-DF2, 0.48 eV (56%) in RPBE. Of 5 differences over 0.3 eV between those cases, r²SCAN+rVV10 had the right sign in 3, and was off by 0.45 eV (55%) on average. One reference was measured in supercritical CO₂, and one is our slope through two measured rates. No barrier of a metal precursor, or on a nitride, was checked. As a rough test of energies, one molecule's ligand exchanges in r²SCAN+rVV10 released this share of a whole cycle's measured heat, which includes the film's condensation: 72% for Al₂O₃. These checks, and any counts of repeated searches, are from calculations in our DFT code, another code. On our DFT code's structures for 81 cases, VASP's barriers and energies differed from that code's by a mean 0.016 eV in r²SCAN+rVV10 (1.4% of their mean size), by 0.009 eV or less in HSE06-D3(BJ) and RPBE (under 1%), and by 0.031 eV in rev-vdW-DF2 (3%). In the 38 quickest of 64 cases that were repeated whole, r²SCAN+rVV10's values differed by a median 0.013 eV (1%). But three of those searches ended with another path or site, and had values up to fourfold, or 1.5 eV, apart.", "In 97 random steps of this kind, searched with one potential, a second search with twice the tries found a path more than 0.1 eV lower, or one with no barrier, in 16, where barriers averaged 0.9 eV. Three slower ones hadn't ended, and neither search can find a mechanism that wasn't among its routes.", "In our DFT code, a finer k-mesh moved barriers and reaction energies by under 0.01 eV on average (under 1%), and by 0.17 eV at most.", "Energies are electronic ones, extrapolated to no smearing, with no zero-point, thermal or entropy terms and no spin–orbit coupling. They hold for this slab and coverage, and the slab's size wasn't varied for this case."], "doubts": ["Some of these results are doubtful; see the notes after them."], "reacting_bonds": {"site_and_mechanism": "at an OH bonded to one La, with that group's own hydrogen", "bonds_to_form": ["H116–N131", "Si117–O115"], "bonds_to_break": ["O115–H116"], "bonds_free_to_break_or_stay": ["Si117–N131"]}, "outcome": "Three saddles were found on the path. The path's largest rise is from the path's end to the products apart.", "values": [{"quantity": "barrier", "definition": "The energy of saddle 3 less that of the adsorbed complex. It's the path's largest rise from a minimum to a later saddle. The path itself starts 0.22 eV above the latter, and no barrier between those two was calculated.", "eV": {"HSE06-D3(BJ)": 0.6, "rev-vdW-DF2": 0.58, "RPBE": 0.75}}, {"quantity": "saddle's energy from the gas"}, {"quantity": "reverse barrier", "definition": "The energy of saddle 3 less that of the path's end. It's the largest such rise on the way back from the path's end.", "eV": {"r²SCAN+rVV10": 1.23, "HSE06-D3(BJ)": 1.28, "rev-vdW-DF2": 1.18, "RPBE": 1.46}, "agreement": "The slab's 3 methods with dispersion span 0.10 eV, or 8% of r²SCAN+rVV10's value.", "zero_point_term_to_add_eV": {"r²SCAN+rVV10": 0.0}}, {"quantity": "largest rise", "definition": "Each method's own largest rise from one state to a later one, between the reactants and the products, among the states that it calculated. In r²SCAN+rVV10 it's from the path's end to the products apart.", "eV": {"r²SCAN+rVV10": 1.27, "HSE06-D3(BJ)": 1.23, "rev-vdW-DF2": 1.2, "RPBE": 0.83}, "agreement": "The slab's 3 methods with dispersion span 0.07 eV, or 6% of r²SCAN+rVV10's value."}, {"quantity": "adsorption energy"}, {"quantity": "reaction energy"}, {"quantity": "reaction energy to the lowest product found"}, {"quantity": "reaction energy before anything leaves"}, {"quantity": "desorption energy of what leaves", "definition": "The energy of the products apart less that of the path's end. It includes the surface's relaxation afterwards, and no barrier to it was searched for.", "eV": {"r²SCAN+rVV10": 1.27, "HSE06-D3(BJ)": 1.23, "rev-vdW-DF2": 1.2, "RPBE": 0.28}, "agreement": "The slab's 3 methods with dispersion agree on the sign, and span 0.07 eV, or 6% of r²SCAN+rVV10's value. RPBE, without dispersion, has the same sign as r²SCAN+rVV10."}], "notes": ["Where two minima follow each other on the path, the saddle between them wasn't located. They can differ in conformation or in bonding.", "In the search for the lowest product the protons around the graft could move. So its bridging O usually keeps an H, with a neighbouring group having lost one instead, and the graft can gain a further bond to the surface. The equation shows neither.", "No rate is given, since the barrier or the vibrations that were calculated don't support one.", "HSE06-D3(BJ)'s exact exchange is on VASP's coarser grid (PRECFOCK = Fast). "], "states": {"about": "All of these are r²SCAN+rVV10's, unless a key names another method. An atom's number is its place in the cell, and a bonded neighbour is any atom within about 1.3 times the sum of the covalent radii, which at a saddle can be a mere contact. Energies count from the surface before the step, with any arriving gas far away. An imaginary wavenumber is from DFT's curvature along a direction that the optimiser's model gave, so its size is roughly a lower limit. Stiff vibrations are the harmonic ones above 1300 cm⁻¹, of the atoms around the reacting bonds alone. A slab's gap and edges are those of the whole thin slab at its k-points, surface states and underside included, so they aren't the material's own. Where a molecule has no bound empty level, its LUMO is a state of its box. The dipole is the whole cell's, and is positive where its positive end is on top. Bader's charges are from VASP's smooth valence density, in basins that critic2 found, and in tests lay up to 0.23 e from those of our DFT code (about 6% of Si's, and 10% of H's). ", "in_order": [{"state": "the surface before the step", "is": "a minimum", "lengths_Å": {"O115–H116": 0.96}, "stiff_vibrations_per_cm": [3842], "bonded_neighbours_Å": {"O115": "H116 0.96, La112 2.24", "H116": "O115 0.96"}, "bader_charges_e": {"O115": -1.34, "H116": 0.62}, "gap_eV": {"r²SCAN+rVV10": 5.72, "HSE06-D3(BJ)": 6.55}, "band_edges_from_the_vacuum_eV": {"r²SCAN+rVV10": {"highest_filled": -6.89, "lowest_empty": -1.17}, "HSE06-D3(BJ)": {"highest_filled": -7.72, "lowest_empty": -1.17}}, "dipole_e_Å": 0.78}, {"state": "the arriving gas", "is": "a molecule of SiC₅H₁₅N", "lengths_Å": {"Si117–N131": 1.73}, "bonded_neighbours_Å": {"Si117": "N131 1.73, C118 1.87, C122 1.87, C126 1.88", "N131": "C130 1.45, C132 1.45, Si117 1.73"}, "bader_charges_e": {"Si117": 2.87, "N131": -1.52}, "homo_lumo_gap_eV": {"r²SCAN+rVV10": 4.74, "HSE06-D3(BJ)": 5.12}}, {"state": "the adsorbed complex", "is": "a minimum off the path, the lowest that was found with the gas whole, which may lie at another site", "lengths_Å": {"Si117–N131": 1.79, "N131–H114": 1.45, "H121–La112": 3.09}, "stiff_vibrations_per_cm": [3853], "bonded_neighbours_Å": {"La112": "O98 2.21, O106 2.26, O115 2.28, O113 2.48, O78 2.97", "H114": "O113 1.11", "Si117": "N131 1.79, C126 1.86, C118 1.86, C122 1.86", "H121": "C118 1.10", "N131": "C132 1.47, C130 1.48, Si117 1.79"}, "bader_charges_e": {"La112": 2.24, "H114": 0.62, "Si117": 2.84, "H121": -0.02, "N131": -1.48, "sum over the atoms from the gas": 0.16}, "gap_eV": {"r²SCAN+rVV10": 5.31, "HSE06-D3(BJ)": 5.96}, "dipole_e_Å": 0.96}, {"state": "the path's start", "is": "a minimum", "energy_eV": -0.81, "lengths_Å": {"H116–N131": 1.67, "Si117–O115": 3.33, "O115–H116": 1.03, "Si117–N131": 1.77}, "other_bonds_since_the_reactants": "O78–La112, O98–H102, O105–La112 and H109–O115 formed, and H102–O113 and O105–H109 parted"}, {"state": "saddle 1", "is": "a saddle", "energy_eV": -0.69, "lengths_Å": {"H116–N131": 1.21, "Si117–O115": 3.29, "O115–H116": 1.32, "Si117–N131": 1.82}, "angles_deg": {"O115–H116–N131": 169, "Si117–N131–H116": 102, "H116–O115–Si117": 37, "N131–Si117–O115": 49}, "imaginary_wavenumber_per_cm": 306, "stiff_vibrations_per_cm": [1510, 1646], "bonded_neighbours_Å": {"O115": "H109 0.96, La112 2.41", "H116": "N131 1.21", "Si117": "N131 1.82, C126 1.86, C118 1.86, C122 1.86", "N131": "H116 1.21, C132 1.48, C130 1.48, Si117 1.82"}, "bader_charges_e": {"O115": -1.33, "H116": 0.57, "Si117": 2.83, "N131": -1.46}, "gap_eV": {"r²SCAN+rVV10": 5.5, "HSE06-D3(BJ)": 6.28}, "dipole_e_Å": 0.99, "other_bonds_since_the_reactants": "O78–La112, O98–H102, O105–La112 and H109–O115 formed, and O98–La112 lengthened by over a fifth, and H102–O113 and O105–H109 parted"}, {"state": "intermediate 1", "is": "a minimum", "energy_eV": -0.71, "lengths_Å": {"H116–N131": 1.1, "Si117–O115": 3.24, "O115–H116": 1.55, "Si117–N131": 1.84}, "other_bonds_since_the_reactants": "O78–La112, O98–H102, O105–La112 and H109–O115 formed, and O98–La112 lengthened by over a fifth, and H102–O113 and O105–H109 parted"}, {"state": "intermediate 2", "is": "a minimum", "energy_eV": -0.76, "lengths_Å": {"H116–N131": 1.06, "Si117–O115": 4.06, "O115–H116": 3.23, "Si117–N131": 1.86}, "other_bonds_since_the_reactants": "O98–H102, O105–La112 and H109–O115 formed, and O98–La112 lengthened by over a fifth, and H102–O113 and O105–H109 parted"}, {"state": "saddle 2", "is": "a saddle", "energy_eV": -0.58, "lengths_Å": {"H116–N131": 1.03, "Si117–O115": 2.23, "O115–H116": 2.16, "Si117–N131": 1.91}, "angles_deg": {"O115–H116–N131": 102, "Si117–N131–H116": 105, "H116–O115–Si117": 66, "N131–Si117–O115": 77}, "stiff_vibrations_per_cm": [1304, 1410, 3325], "bonded_neighbours_Å": {"O115": "H109 0.96, Si117 2.23, La112 2.36", "H116": "N131 1.03", "Si117": "C122 1.87, C126 1.88, C118 1.90, N131 1.91, O115 2.23", "N131": "H116 1.03, C130 1.49, C132 1.49, Si117 1.91"}, "bader_charges_e": {"O115": -1.38, "H116": 0.52, "Si117": 2.83, "N131": -1.39}, "gap_eV": {"r²SCAN+rVV10": 5.54, "HSE06-D3(BJ)": 6.26}, "dipole_e_Å": 0.57, "other_bonds_since_the_reactants": "O98–H102, O105–La112 and H109–O115 formed, and H102–O113 and O105–H109 parted"}, {"state": "intermediate 3", "is": "a minimum", "energy_eV": -0.58, "lengths_Å": {"H116–N131": 1.03, "Si117–O115": 2.07, "O115–H116": 2.17, "Si117–N131": 1.93}, "other_bonds_since_the_reactants": "O98–H102, O105–La112 and H109–O115 formed, and H102–O113 and O105–H109 parted"}, {"state": "saddle 3", "is": "a saddle", "energy_eV": -0.49, "lengths_Å": {"Si117–O115": 1.87, "O115–H116": 2.18, "Si117–N131": 2.06}, "angles_deg": {"O115–H116–N131": 93, "Si117–N131–H116": 104, "H116–O115–Si117": 76, "N131–Si117–O115": 77}, "stiff_vibrations_per_cm": [1435, 3400], "bonded_neighbours_Å": {"O115": "H109 0.96, Si117 1.87, La112 2.48", "H116": "N131 1.02", "Si117": "O115 1.87, C122 1.88, C126 1.91, C118 1.92, N131 2.06"}, "bader_charges_e": {"O115": -1.44, "H116": 0.48, "Si117": 2.87, "N131": -1.3}, "gap_eV": {"r²SCAN+rVV10": 5.03, "HSE06-D3(BJ)": 5.76}, "dipole_e_Å": 0.43, "other_bonds_since_the_reactants": "O98–H102, O105–La112 and H109–O115 formed, and H102–O113 and O105–H109 parted"}, {"state": "intermediate 4", "is": "a minimum", "energy_eV": -1.69, "lengths_Å": {"Si117–O115": 1.67, "O115–H116": 4.12, "Si117–N131": 4.97}, "stiff_vibrations_per_cm": [1442, 3408], "bonded_neighbours_Å": {"O115": "H109 1.00, Si117 1.67, La112 2.63", "H116": "N131 1.02", "Si117": "O115 1.67, C122 1.86, C126 1.86, C118 1.86"}, "bader_charges_e": {"O115": -1.53, "H116": 0.45, "Si117": 2.89, "N131": -1.2}, "gap_eV": {"r²SCAN+rVV10": 5.51, "HSE06-D3(BJ)": 6.36}, "dipole_e_Å": 0.59, "other_bonds_since_the_reactants": "O98–H102, O105–La112, H109–O115 and La112–N131 formed, and H102–O113 and O105–H109 parted"}, {"state": "the path's end", "is": "a minimum", "energy_eV": -1.72, "lengths_Å": {"Si117–O115": 1.68, "O115–H116": 4.13, "Si117–N131": 4.97}, "stiff_vibrations_per_cm": [1443, 3413], "bonded_neighbours_Å": {"O115": "H109 0.99, Si117 1.68, La112 2.62", "H116": "N131 1.02", "Si117": "O115 1.68, C122 1.86, C126 1.86, C118 1.86"}, "bader_charges_e": {"O115": -1.5, "H116": 0.45, "Si117": 2.89, "N131": -1.21}, "gap_eV": {"r²SCAN+rVV10": 5.51, "HSE06-D3(BJ)": 6.37}, "dipole_e_Å": 0.57, "other_bonds_since_the_reactants": "O98–H102, O105–La112, H109–O115 and La112–N131 formed, and H102–O113 and O105–H109 parted"}, {"state": "the surface after the step", "is": "a minimum", "lengths_Å": {"Si117–O115": 1.68}, "bonded_neighbours_Å": {"O115": "H109 1.00, Si117 1.68, La112 2.56", "Si117": "O115 1.68, C122 1.86, C118 1.86, C126 1.86"}, "bader_charges_e": {"O115": -1.5, "Si117": 2.9}, "gap_eV": {"r²SCAN+rVV10": 5.76, "HSE06-D3(BJ)": 6.77}, "band_edges_from_the_vacuum_eV": {"r²SCAN+rVV10": {"highest_filled": -6.94, "lowest_empty": -1.17}, "HSE06-D3(BJ)": {"highest_filled": -7.79}}, "other_bonds_since_the_reactants": "O98–H102, O105–La112 and H109–O115 formed, and H102–O113 and O105–H109 parted"}, {"state": "the leaving gas", "is": "a molecule of C₂H₇N", "lengths_Å": {"H116–N131": 1.01}, "stiff_vibrations_per_cm": [1473, 3491], "bonded_neighbours_Å": {"H116": "N131 1.01", "N131": "H116 1.01, C130 1.45, C132 1.45"}, "bader_charges_e": {"H116": 0.4, "N131": -1.14}, "homo_lumo_gap_eV": {"r²SCAN+rVV10": 5.13, "HSE06-D3(BJ)": 5.61}}]}, "structures": {"about": "Positions in Å of the reacting groups and the atoms that hold them, with the vacuum along +z. The slab is periodic in its plane, so two bonded atoms may be printed a cell apart. The minima and saddles are r²SCAN+rVV10's.", "the path's start": "H109 7.09 2.59 14.74; La112 4.85 0.35 15.06; O115 6.34 2.39 15.32; H116 5.92 3.29 15.59; Si117 5.09 4.00 17.96; C118 4.09 5.17 19.02; H119 3.06 5.27 18.66; H120 4.04 4.80 20.05; H121 4.54 6.16 19.04; C122 4.22 2.35 17.78; H123 3.60 2.11 18.65; H124 4.97 1.54 17.72; H125 3.57 2.32 16.90; C126 6.79 3.75 18.69; H127 7.42 3.16 18.01; H128 6.70 3.19 19.63; H129 7.30 4.69 18.91; C130 4.01 5.09 15.72; N131 5.28 4.64 16.32; C132 6.32 5.65 16.12; H133 3.24 4.33 15.84; H134 4.15 5.26 14.65; H135 3.66 6.04 16.17; H136 7.28 5.28 16.48; H137 6.09 6.60 16.61; H138 6.43 5.85 15.05", "saddle 1": "H109 6.86 2.56 15.63; La112 4.86 0.37 15.08; O115 5.95 2.37 15.87; H116 5.32 3.51 16.04; Si117 4.14 4.08 18.02; C118 3.02 5.44 18.61; H119 2.12 5.53 18.01; H120 2.71 5.24 19.64; H121 3.53 6.41 18.61; C122 3.21 2.49 17.74; H123 2.39 2.38 18.46; H124 3.86 1.62 17.86; H125 2.77 2.43 16.73; C126 5.57 3.82 19.17; H127 6.31 3.15 18.72; H128 5.22 3.34 20.09; H129 6.07 4.75 19.45; C130 3.75 5.03 15.48; N131 4.81 4.55 16.40; C132 5.93 5.51 16.42; H133 2.95 4.29 15.42; H134 4.17 5.17 14.49; H135 3.34 5.98 15.84; H136 6.74 5.12 17.05; H137 5.61 6.49 16.80; H138 6.31 5.63 15.40", "saddle 2": "H109 6.81 2.09 16.38; La112 4.86 0.23 15.11; O115 5.86 2.01 16.29; H116 4.70 3.48 15.22; Si117 4.79 3.46 17.60; C118 3.91 4.86 18.54; H119 2.86 5.00 18.27; H120 3.92 4.58 19.60; H121 4.41 5.83 18.48; C122 3.56 2.06 17.73; H123 2.79 2.26 18.48; H124 4.04 1.11 17.98; H125 3.03 1.94 16.77; C126 6.44 3.47 18.49; H127 6.70 2.45 18.81; H128 6.42 4.11 19.38; H129 7.26 3.82 17.86; C130 3.47 5.05 15.58; N131 4.70 4.27 15.87; C132 5.91 5.08 15.60; H133 2.59 4.45 15.82; H134 3.46 5.31 14.52; H135 3.46 5.97 16.18; H136 6.78 4.43 15.57; H137 6.02 5.83 16.39; H138 5.81 5.59 14.64", "saddle 3": "H109 7.01 1.85 16.37; La112 4.82 0.21 15.09; O115 6.09 2.04 16.18; H116 4.81 3.48 15.16; Si117 5.29 2.99 17.58; C118 4.91 4.51 18.68; H119 4.01 5.07 18.43; H120 4.78 4.13 19.70; H121 5.74 5.22 18.73; C122 3.74 1.92 17.67; H123 3.10 2.22 18.51; H124 3.98 0.86 17.84; H125 3.12 1.99 16.77; C126 6.69 2.35 18.70; H127 6.93 1.29 18.55; H128 6.45 2.49 19.76; H129 7.61 2.92 18.52; C130 3.63 4.94 15.88; N131 4.88 4.15 15.93; C132 6.04 5.01 15.64; H133 2.79 4.33 16.24; H134 3.43 5.25 14.85; H135 3.72 5.83 16.50; H136 6.94 4.40 15.52; H137 6.18 5.71 16.46; H138 5.88 5.59 14.72"}, "notes_on_the_results": {"doubts": ["As the surface before the step was relaxed, O78–La112 and O105–La112 parted, so it may differ from its description.", "The search met a form of the surface 0.42 eV below the one that it began from, and energies count from the lower. A state that doesn't share that form may be too high by about as much.", "By the path's start, O98–H102 formed, and H102–O113 and O105–H109 parted too. The equation doesn't show that, and the energies include it.", "Another proposed path, which might be lower, came to nothing in DFT. What stays took another site.", "One of the potential's lowest adsorbed complexes reacted as DFT relaxed it, by this step or another, so there may be a way with no barrier, or a deeper well before the saddle.", "At saddle 3 none of the step's own bonds is clearly forming or breaking: each is either well beyond a bond's length or little changed by the unstable mode, in which H128 moves most. So it's either a very loose saddle or that of another motion on the way, such as a group's turning. Values that rest on it are this path's, and a better path may lie lower.", "The surface from which the energies count is still metastable. "]}, "run_times": ["search for the lowest product with the learned potential PET-MAD and D3(BJ), 4 runs (127 to 143 atoms): 445 to 779 s each on 16 vCPUs (AMD EPYC).", "first guesses at the step's saddles with the learned potential PET-MAD and D3(BJ), 5 runs (127 to 143 atoms): 566 to 854 s each on 16 vCPUs (AMD EPYC).", "relaxations with a learned potential, and not DFT, 6 runs (116 to 138 atoms): 22 to 58 s each on one shared H100.", "checks of the proposed structures with the learned potential PET-MAD and D3(BJ), 6 runs (127 to 143 atoms): 70 to 518 s each on 8 vCPUs (AMD EPYC, Intel Xeon).", "search for the step's paths with the learned potential PET-MAD and D3(BJ), 2 runs (138 atoms): 7,707 to 9,863 s each on 16 vCPUs (Intel Xeon).", "searches for saddles and their ends with a learned potential, and not DFT, 6 runs (138 atoms): 37 to 635 s each on one shared H100.", "relaxations with the learned potential PET-MAD and D3(BJ), 2 runs (128 atoms): 66 to 157 s each on 16 vCPUs (Intel Xeon).", "single points of a molecule or a capped cluster in HSE06-D3(BJ), ωB97M-V, r²SCAN+rVV10, in a triple-zeta basis, in PySCF, 2 runs (10 to 22 atoms): 28 to 131 s each on 8 vCPUs (AMD EPYC)."]}